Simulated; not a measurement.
{"defect": "a vacancy of O", "place": "0.3 Å into the Si from interface 1, Si(001) under SiO₂", "stack": "SiO₂ on Si(001) (model 3)", "series": ["the vacancy at site 208 in a stack of SiO₂ on Si(001) (model 3), and in stacks of the same bonding, by the channel's share of Ge", "the vacancy at site 208 in a stack of SiO₂ on Si(001) (model 3), and in stacks of the same bonding, by the stack's biaxial strain", "the O vacancy in a stack of SiO₂ on Si(001) (model 3), by its depth at interface 1, Si(001) under SiO₂"], "model": "The clean cell has 208 atoms and is 10.9 × 10.9 Å in the plane. It repeats 18 Å of Si and 12 Å of amorphous SiO₂, with no vacuum. In the plane the Si has r²SCAN's lattice constant (a = 5.444 Å). The film is one small, fully bonded network of about 2.2 g/cm³, which stands in for the glass. The channel's atoms with one, two and three bonds to O number 2, 5 and 2 at interface 1, and 2, 5 and 0 at interface 2. The cell is one of 48 networks that were annealed by switching bonds under a model of springs, with six H atoms on chosen sorts of site. The learned potential PET-MAD relaxed the lowest, and r²SCAN chose among eight for a low energy, a clean gap, a small field in the channel and a usual density. The cell was aged until 47 anneals and pushes with PET-MAD proposed nothing that r²SCAN put 0.01 eV lower. r²SCAN then relaxed its atoms and its period. A real interface has many local structures, and this is only one. The disorder of so small a cell leaves a built-in field of about 0.5 V/nm in the film, in HSE06, which shifts its levels with depth.", "method": "Plane-wave PAW DFT in our DFT code, with waves that fade out about a cutoff of 510 eV and end at 561, the one k-point (¼, ¼, ¼) and 0.01 eV of Gaussian smearing. The meta-GGA r²SCAN and the screened hybrid HSE06 each relaxed all the atoms, at a fixed lattice. The learned potential PET-MAD, which knows no charge, relaxed 46 starts near this site and proposed 14 forms. Rough neutral single points, and then the relaxed states' orbitals, suggested which charges could be stable with the Fermi level between about -1.6 and 2.7 eV on HSE06's scale below. No charge past ±4 was tried, nor past ±2 in a cell that differs from the clean one only by an O atom or an added H. r²SCAN relaxed the likeliest forms, and some that were built by rule, with the charge +2, +1 or 0. In each charge that it held, it also relaxed any new form among the lowest two that another learned potential found from those forms and 32 or more distortions. That search had two rounds, whose starts and forms are counted together, repeats included. The second had more and other distortions, and handed up to twice as many forms to r²SCAN. HSE06 relaxed the lowest of them and further starts, with the charge 0. Each charge's lowest state was then solved again, in every functional, with a free spin and a search for lower electronic states. A charge counts only if it stays at the defect. Its periodic images are removed by this study's own solution of Komsa and Pasquarello's model, with a Gaussian charge and a fitted dipole between layers of calculated permittivity, lined up at the far atoms. As a check, HSE06 relaxed each state again in a cell of twice the area, without that search. A layer's band edges are calculated apart, in the same functional on a k-mesh, and lined up by the potential at its inner atoms. They are the bulk material's, and lack a thin layer's confinement, though a monolayer's are those of the lone sheet. A crystal's have r²SCAN's shift from spin–orbit coupling, which nothing else has, and a glass's lie in the tails of its bands. No energy has vibrations or temperature.", "known_errors": "Against 10 measured levels of dangling bonds at Si and SiC under SiO₂, HSE06 was 0.58 eV off on average (28% of the gap). That failed our check, as it did no better between like cases than predicting no change. On Si its +1/0 levels were on average 0.31 eV too low (28%), and its 0/−1 levels 0.13 eV too high (12%). On SiC those of a C adatom over a second-layer C, which may not be the measured centre, were 2.01 eV too high (62%). Against 46 measured levels of main-group defects in bulk crystals, placed in the middle of such stacks' channels, HSE06 gave a value for 43, and was 0.13 eV off on average (7% of the gap). That missed our marks, but beat predicting no change between like cases. Against 24 measured levels of transition metals placed likewise, HSE06 was 0.18 eV off on average (13% of the gap). That passed our check. Against 9 measured levels in insulators, which are less surely assigned, HSE06 gave a value for 7, and was 0.54 eV off on average (8% of the insulator's calculated gap), mostly too low. That missed our marks, but beat predicting no change between like cases. Against 36 measured valence offsets at insulators, HSE06 was 0.73 eV off on average (36% of their size), mostly too low. That missed our marks, but beat predicting no change between like cases. HSE06's isotropic hyperfine couplings were a median of 22% from 9 measured ones. That missed our marks, but beat predicting no change between like cases. This stack's HSE06 barrier for holes from Si into amorphous SiO₂, as a mean over its interfaces, is 0.69 eV (15%) under the median of 4 laboratories' measurements. This stack's HSE06 barrier for electrons from the valence edge of Si into amorphous SiO₂, as a mean over its interfaces, is 0.55 eV (13%) under the median of 2 laboratories' measurements. A 4×4 k-mesh moved r²SCAN's formation energies of seven defects by up to 0.03 eV (about 1%) in a stack on Si that is 12 Å wide, and a Si vacancy's by 0.18 eV (about 5%) in one of 11 Å. The search for forms had one round unless the method says two, and it can miss a lower one, above all in a glass. After one round, a harder search put some charge over 0.1 eV lower in r²SCAN in 18 of 70 random defects, by 0.55 eV on average (19% of those formation energies) and up to 1.3. After two, a third round did so in 8 of 50 others, by 0.47 eV on average (23% of those formation energies) and up to 1.0. A state with fewer than two unpaired electrons had our DFT code's light search for lower electronic states, and its standard one lowered none of 180 such states. In 139 defects, VASP's r²SCAN levels on the same structures differed by 0.02 eV on average (0.8% of the first layer's HSE06 gap).", "notes": ["Other charges were tried only in r²SCAN, which gave none that HSE06 took up. This cell can't show a shallow level."], "conventions": "Edges, levels and orbitals count from each functional's own valence edge of Si, where that layer comes nearest to the defect. A formation energy has the Fermi level there, and exchanges atoms with O₂ molecules. Atoms keep their numbers in the clean stack. The near atoms' places count from the defect's centre, with z across the layers. Each is at its periodic image nearest that, so a bond may cross the cell's edge. An IAO charge is an atom's charge in our DFT code's intrinsic atomic orbitals.", "the_site_in_the_clean_stack_in_HSE06": {"atoms": [{"atom": "O208", "bonds_angstrom": ["Si 1.638", "Si 1.648"], "bond_angles_degrees": [141.3], "iao_charge": -0.88}], "distances_between_its_neighbours_angstrom": [3.1]}, "band_edges_eV": {"HSE06": {"Si": {"valence": 0.0, "conduction": 1.13}, "amorphous SiO₂": {"valence": -3.43, "conduction": 4.05}}, "HISS": {"Si": {"valence": 0.0, "conduction": 1.41}, "amorphous SiO₂": {"valence": -3.92, "conduction": 4.62}}, "TASK": {"Si": {"valence": 0.0, "conduction": 1.0}, "amorphous SiO₂": {"valence": -3.24, "conduction": 5.26}}, "r²SCAN": {"Si": {"valence": 0.0, "conduction": 0.76}, "amorphous SiO₂": {"valence": -2.85, "conduction": 3.52}}, "G₀W₀ from HSE06, in the bulk crystal, on HSE06's scale, with no like correction to the defect's levels": {"known_error": "G₀W₀'s edges aren't shown to be better than the hybrids'. It has no vertex terms or vibrations, its gap of Si is 1.41 eV, or 26% over the 1.12 measured at room temperature, and a start from r²SCAN made seven crystals' gaps 6 to 15% narrower.", "Si": {"valence": -0.55, "conduction": 0.86}}}, "lowest held charges as the Fermi level rises through the gap of Si": {"HSE06": ["0"], "HISS": ["0"], "TASK": ["0"], "r²SCAN": ["0"]}, "charge_states": [{"charge": "0", "formation_energy_eV": {"HSE06": 4.97, "HISS": 5.38, "r²SCAN": 5.14}, "in_HSE06": {"net_spin_moment_mu_B": 0, "atoms": [{"atom": "Si99", "bonds_angstrom": {"O190": 1.658, "Si92": 2.367, "Si91": 2.371, "Si98": 2.606}, "bond_angles_degrees": [98.3, 104.6, 105.4, 108.0, 110.7, 127.7], "iao_charge": 0.57, "iao_charge_in_the_clean_stack": 1.09}, {"atom": "Si98", "bonds_angstrom": {"O203": 1.659, "Si95": 2.289, "Si90": 2.323, "Si99": 2.606}, "bond_angles_degrees": [96.8, 102.0, 106.9, 109.7, 112.5, 128.9], "iao_charge": 0.56, "iao_charge_in_the_clean_stack": 1.06}], "distances_across_the_defect_angstrom": {"Si99–Si98": 2.61}, "new_bonds_angstrom": {"Si98–Si99": 2.61}, "largest_move_of_a_host_atom_angstrom": {"within 5 Å": 0.27, "beyond": 0.21}, "included_correction_for_periodic_images_eV": 0.0, "near_atoms_angstrom": {"Si98": [1.0, -0.78, -0.55], "Si99": [-1.07, 0.79, -0.54], "O203": [1.83, -1.43, 0.73], "O190": [-1.86, 1.42, 0.78], "Si90": [0.0, -2.56, -1.67], "O108": [-0.7, -2.98, -0.19], "Si92": [-0.2, 2.52, -1.9], "Si95": [2.69, 0.17, -1.77], "O200": [1.73, 1.91, 2.07], "Si91": [-2.77, -0.21, -1.86], "Si84": [1.26, 1.3, -3.26], "Si105": [2.35, 2.94, 0.94], "Si81": [-1.47, -1.55, -3.24], "Si123": [3.15, -2.12, 1.37], "Si131": [-3.22, 2.0, 1.44], "Si100": [0.99, 4.02, -0.57], "Si103": [3.88, 1.54, -0.2]}}, "change of HSE06's formation energy in a cell of twice the area, eV": 0.0, "higher_forms_without_the_electronic_search": {"r²SCAN": [{"eV_higher": 0.93, "net_spin_moment_mu_B": 0, "new_bonds_angstrom": {"Si82–Si98": 2.54, "Si90–Si99": 2.39}, "broken_bonds_angstrom": {"Si82–Si90": 3.84}}]}}], "to_add_to_HSE06's_formation_energies_eV": {"with O from amorphous SiO₂ that is in equilibrium with the element Si": -4.29}, "charges_tried_and_not_held": {"r²SCAN": {"+2": "a hole lay in the stack's own filled states, wholly or in part", "+1": "a hole lay in the stack's own filled states, wholly or in part"}}, "agreement_of_the_functionals": {"formation_energies_of_one_sign": "1 of 1"}, "run_times": ["r²SCAN relaxation in our DFT code, 13 runs (207 to 208 atoms): 37 to 337 s each on 16 vCPUs (AMD EPYC, Intel Xeon).", "search of the defect's forms with the learned potential PET-MAD, 2 runs (207 atoms): 197 to 264 s each on 16 vCPUs (Intel Xeon).", "r²SCAN single point with a search for lower states in our DFT code, 2 runs (207 to 208 atoms): 67 to 87 s each on 16 vCPUs (AMD EPYC).", "r²SCAN rough single points on the proposed forms in our DFT code, 2 runs (207 atoms): 43 to 51 s each on 16 vCPUs (AMD EPYC, Intel Xeon).", "relaxations with a learned potential, and not DFT, 2 runs (207 atoms): 5 to 8 s each on one shared H100.", "HSE06 relaxation in our DFT code, 4 runs (207 to 416 atoms): 10 to 32 s each on one H200.", "HSE06 single point with a search for lower states in our DFT code, 2 runs (207 to 208 atoms): 24 to 27 s each on one H200.", "HISS single point with a search for lower states in our DFT code, 2 runs (207 to 208 atoms): 39 to 50 s each on one H200.", "TASK single point with a search for lower states in our DFT code, 2 runs (207 to 208 atoms): 72 to 76 s each on 16 vCPUs (AMD EPYC)."]}